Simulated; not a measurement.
{"pair": "Li–Re", "atomic_numbers": [3, 75], "series": ["Short-range repulsion between Li and another atom", "Short-range repulsion between Re and another atom"], "about": "The energy of two neutral atoms as they're pushed together, over that of the separate atoms in the same method. It sets how an ion scatters and slows in plasma etching, sputtering and implantation. Each value is that of the lowest electronic state found with the nuclei at rest. A real collision can be too fast to stay in that state, and can eject electrons, and in a solid the neighbours change the last few eV.", "method": "All-electron calculations in PySCF, spin-unrestricted, with scalar relativity (spin-free X2C), Gaussian nuclei, density fitting and no spin–orbit coupling. The basis is Dyall's uncontracted all-electron triple-zeta one, to which we added even-tempered diffuse functions, and d and f functions in its gaps. It has no counterpoise correction. Of the functionals, r²SCAN is the main one, and only ωB97M-V has a term for dispersion.", "search": "At each distance r²SCAN searched the spins and the numbers of filled σ, π, δ and φ orbitals, in the like double-zeta basis, with real orbitals and the symmetry C2v. It moved one electron at a time, tried the neighbouring distances' configurations and orbitals, and tried opposite spins on the two atoms. The other methods ranked up to twelve of its configurations within 2 eV of its lowest, in that basis. Its own lowest few and each of theirs were then run in the triple-zeta basis, where each method gives its lowest. They all start from r²SCAN's orbitals, so they can miss a state that it puts higher or lacks, as where Hartree–Fock would part the two spins further, or slide into another of the same symmetry. No solution's stability was tested, so one may be a saddle point, and too high. For each free atom, up to eight within 2 eV were run in every method. A d-block atom was also run from every high-spin filling of its s and d orbitals, and of their hybrids. Under about 100 eV, Hartree–Fock then made a like search of its own for the pair, and gives the lower of its two results. MP2 and CCSD(T) weren't run on that search's states.", "correlated_methods": "CCSD(T) is unrestricted MP2 in the triple-zeta basis, plus the difference between CCSD(T) and MP2 in the double-zeta one, without its highest empty orbitals. For the pair it's the lowest over the configurations that are lowest in r²SCAN, ωB97M-V or MP2. A run with an amplitude over 0.6 has broken down, and isn't counted, for the pair or for an atom. CCSD(T) also needs the same Hartree–Fock determinant in both bases. So under 100 eV it isn't given where a jump in the difference between their MP2 correlation energies suggests otherwise, as at about 0.2% of points. MP2 and CCSD(T) correlate the outer 32 of the 78 electrons, and are given only at distances where a gap still lies between those and the rest. In MP2 tests of four heavy pairs that freeze shallow shells, that raised the repulsion by up to 4% at 20 to 110 eV, and by up to 16% at a few eV.", "formulas": "ZBL, Kr–C and Molière aren't calculations of this pair. They're the general screened Coulomb formulas that simulators of sputtering and implantation use, with the last two on Firsov's screening length, as in SDTrimSP's manual (Mutzke et al., report IPP 2019-02).", "numerical_checks": "A sample of 89 pairs was searched again, about twice as widely. Atoms with open d shells are the hardest to search, and there is one such atom in 39 of those pairs, and two in 14. Of the sample's 1845 distances, the second search was over 0.05 eV lower at 5 (at worst by 0.08 eV, for Mg–La at 2.2 Å, or 4% of its energy of 2.11 eV), and the first at 4 (at worst by 0.12 eV, for Br–Zr at 2 Å, or 7.1% of its energy of -1.67 eV). At 24 test geometries of 12 pairs, a much finer grid, exact integrals on the same density, and dropping fewer nearly dependent functions each moved r²SCAN's repulsion by at most 0.004 eV, and at most 0.7%.", "lab_check": "This sort of pair hasn't been checked against measurements, which we have only for pairs of noble gases. Pairs of noble gases missed our check against 26 curves of 14 pairs, which were fitted to the scattering of fast beams between 1954 and 1974, and mostly come from one review (Leonas, Sov. Phys. Usp. 15, 266 (1973)). At the middles of those curves, from 0.4 to 78 eV, r²SCAN's closest approach is off by a mean 5.4% (the mark was 5%, the signed mean is +3.7% and the worst 13%), CCSD(T)'s by 5.4% and the ZBL formula's by 9.7%. In its changes between pairs, of a mean 0.61 Å, r²SCAN is off by 21% (the mark was a third), with the right sign in 219 of the 222 over 0.1 Å.", "doubts": ["All the methods lack spin–orbit coupling, which is strong in Re. In rough tests of six pairs with W, Pt, Pb or Bi (smeared r²SCAN without spin, in the double-zeta basis), it raised the repulsion by 8 to 48% at 2 to 5 eV, and moved it by up to 5% near 35 eV, and by at most 0.6% over 200 eV. So the last few eV are probably too low, and the free atom's spin needn't be the real one's.", "Some of these results are doubtful; see the notes after them."], "free_atoms_in_r²SCAN": {"Li": {"spin": 1, "highest_filled_level_eV": -3.26}, "Re": {"spin": 5, "highest_filled_level_eV": -4.91}}, "energies_eV": [{"distance_Å": 0.125, "r²SCAN": 9390.0, "LDA": 9386.1, "PBE0": 9388.3, "ωB97M-V": 9389.3, "Hartree–Fock": 9390.0, "MP2": 9387.0, "CCSD(T)": 9387.3, "ZBL": 10327.6, "Kr–C": 9704.4, "Molière": 9301.0}, {"distance_Å": 0.15, "r²SCAN": 6688.5, "LDA": 6685.2, "PBE0": 6687.1, "ωB97M-V": 6687.9, "Hartree–Fock": 6688.3, "MP2": 6685.2, "CCSD(T)": 6685.6, "ZBL": 7463.2, "Kr–C": 6964.4, "Molière": 6691.3}, {"distance_Å": 0.2, "r²SCAN": 3692.6, "LDA": 3690.6, "PBE0": 3691.9, "ωB97M-V": 3692.4, "Hartree–Fock": 3692.2, "MP2": 3689.0, "CCSD(T)": 3689.4, "ZBL": 4284.5, "Kr–C": 3971.2, "Molière": 3858.0}, {"distance_Å": 0.25, "r²SCAN": 2241.3, "LDA": 2239.5, "PBE0": 2240.9, "ωB97M-V": 2241.5, "Hartree–Fock": 2241.7, "MP2": 2238.1, "CCSD(T)": 2238.3, "ZBL": 2671.5, "Kr–C": 2471.6, "Molière": 2454.1}, {"distance_Å": 0.3, "r²SCAN": 1464.0, "LDA": 1461.6, "PBE0": 1463.9, "ωB97M-V": 1464.5, "Hartree–Fock": 1465.9, "MP2": 1461.2, "CCSD(T)": 1461.7, "ZBL": 1761.1, "Kr–C": 1627.9, "Molière": 1667.1}, {"distance_Å": 0.35, "r²SCAN": 1001.5, "LDA": 998.8, "PBE0": 1001.6, "ωB97M-V": 1002.2, "Hartree–Fock": 1004.8, "MP2": 999.3, "CCSD(T)": 1000.1, "ZBL": 1209.6, "Kr–C": 1116.0, "Molière": 1185.6}, {"distance_Å": 0.4, "r²SCAN": 703.9, "LDA": 701.1, "PBE0": 704.1, "ωB97M-V": 704.6, "Hartree–Fock": 707.9, "MP2": 701.8, "CCSD(T)": 703.0, "ZBL": 857.9, "Kr–C": 788.7, "Molière": 871.0}, {"distance_Å": 0.45, "r²SCAN": 504.5, "LDA": 501.9, "PBE0": 504.8, "ωB97M-V": 505.1, "Hartree–Fock": 508.7, "MP2": 502.6, "CCSD(T)": 503.8, "ZBL": 624.5, "Kr–C": 571.2, "Molière": 655.3}, {"distance_Å": 0.5, "r²SCAN": 368.3, "LDA": 365.8, "PBE0": 368.6, "ωB97M-V": 368.9, "Hartree–Fock": 372.5, "MP2": 366.6, "CCSD(T)": 367.8, "ZBL": 464.4, "Kr–C": 422.0, "Molière": 501.7}, {"distance_Å": 0.6, "r²SCAN": 206.8, "LDA": 204.4, "PBE0": 207.1, "ωB97M-V": 207.4, "Hartree–Fock": 211.0, "MP2": 205.6, "CCSD(T)": 206.5, "ZBL": 270.1, "Kr–C": 241.9, "Molière": 305.2}, {"distance_Å": 0.7, "r²SCAN": 122.5, "LDA": 120.2, "PBE0": 122.8, "ωB97M-V": 123.1, "Hartree–Fock": 126.7, "MP2": 121.9, "CCSD(T)": 122.6, "ZBL": 165.5, "Kr–C": 145.9, "Molière": 192.1}, {"distance_Å": 0.8, "r²SCAN": 74.7, "LDA": 72.48, "PBE0": 74.89, "ωB97M-V": 75.15, "Hartree–Fock": 78.77, "MP2": 74.44, "CCSD(T)": 74.97, "ZBL": 105.4, "Kr–C": 91.47, "Molière": 123.7}, {"distance_Å": 0.9, "r²SCAN": 46.07, "LDA": 43.99, "PBE0": 46.21, "ωB97M-V": 46.44, "Hartree–Fock": 49.9, "MP2": 46.01, "CCSD(T)": 46.41, "ZBL": 69.09, "Kr–C": 59.08, "Molière": 81.03}, {"distance_Å": 1.0, "r²SCAN": 28.69, "LDA": 26.77, "PBE0": 28.79, "ωB97M-V": 28.98, "Hartree–Fock": 32.26, "MP2": 28.73, "CCSD(T)": 29.02, "ZBL": 46.4, "Kr–C": 39.04, "Molière": 53.74}, {"distance_Å": 1.1, "r²SCAN": 18.27, "LDA": 16.42, "PBE0": 18.27, "ωB97M-V": 18.42, "Hartree–Fock": 21.56, "MP2": 18.29, "CCSD(T)": 18.5, "ZBL": 31.79, "Kr–C": 26.26, "Molière": 36.01}, {"distance_Å": 1.2, "r²SCAN": 11.96, "LDA": 10.28, "PBE0": 11.98, "ωB97M-V": 12.09, "Hartree–Fock": 15.12, "MP2": 12.05, "CCSD(T)": 12.19, "ZBL": 22.16, "Kr–C": 17.91, "Molière": 24.33}, {"distance_Å": 1.3, "r²SCAN": 8.167, "LDA": 6.675, "PBE0": 8.239, "ωB97M-V": 8.312, "Hartree–Fock": 11.24, "MP2": 8.322, "CCSD(T)": 8.406, "ZBL": 15.68, "Kr–C": 12.35, "Molière": 16.56}, {"distance_Å": 1.4, "r²SCAN": 5.819, "LDA": 4.567, "PBE0": 5.982, "ωB97M-V": 6.045, "Hartree–Fock": 8.619, "MP2": 6.095, "CCSD(T)": 6.105, "ZBL": 11.25, "Kr–C": 8.586, "Molière": 11.33}, {"distance_Å": 1.5, "r²SCAN": 4.267, "LDA": 3.275, "PBE0": 4.519, "ωB97M-V": 4.628, "Hartree–Fock": 6.519, "MP2": 4.7, "CCSD(T)": 4.66, "ZBL": 8.182, "Kr–C": 6.014, "Molière": 7.798}, {"distance_Å": 1.6, "r²SCAN": 2.872, "LDA": 2.087, "PBE0": 3.061, "ωB97M-V": 3.185, "Hartree–Fock": 5.017, "MP2": 3.536, "CCSD(T)": 3.256, "ZBL": 6.019, "Kr–C": 4.237, "Molière": 5.389}, {"distance_Å": 1.8, "r²SCAN": 0.938, "LDA": 0.295, "PBE0": 1.159, "ωB97M-V": 1.313, "Hartree–Fock": 3.036, "MP2": 1.838, "CCSD(T)": 1.395, "ZBL": 3.365, "Kr–C": 2.132, "Molière": 2.603}, {"distance_Å": 2.0, "r²SCAN": -0.118, "LDA": -0.673, "PBE0": 0.115, "ωB97M-V": 0.309, "Hartree–Fock": 1.851, "MP2": 0.748, "CCSD(T)": 0.413, "ZBL": 1.953, "Kr–C": 1.088, "Molière": 1.273}, {"distance_Å": 2.2, "r²SCAN": -0.626, "LDA": -1.107, "PBE0": -0.388, "ωB97M-V": -0.161, "Hartree–Fock": 1.154, "MP2": 0.238, "CCSD(T)": -0.037, "ZBL": 1.171, "Kr–C": 0.562, "Molière": 0.629}], "closest_approach": {"about": "The turning point of a head-on collision with that energy in the centre-of-mass frame, by interpolating each method's energies.", "values": [{"energy_eV": 1, "distance_Å": {"r²SCAN": 1.791, "LDA": 1.708, "PBE0": 1.823, "ωB97M-V": 1.849, "MP2": 1.94, "CCSD(T)": 1.866, "ZBL": 2.264, "Kr–C": 2.025, "Molière": 2.068}, "formulas'_errors_in_%_of_r²SCAN's_distance": {"ZBL": 26.4, "Kr–C": 13.1, "Molière": 15.5}, "of_the_methods_but_Hartree–Fock": {"spread_in_%_of_r²SCAN's_distance": 13.0, "against_ZBL": "all stop the atoms closer together"}}, {"energy_eV": 3, "distance_Å": {"r²SCAN": 1.59, "LDA": 1.522, "PBE0": 1.605, "ωB97M-V": 1.615, "Hartree–Fock": 1.805, "MP2": 1.654, "CCSD(T)": 1.621, "ZBL": 1.841, "Kr–C": 1.7, "Molière": 1.761}, "formulas'_errors_in_%_of_r²SCAN's_distance": {"ZBL": 15.8, "Kr–C": 6.9, "Molière": 10.7}, "of_the_methods_but_Hartree–Fock": {"spread_in_%_of_r²SCAN's_distance": 8.3, "against_ZBL": "all stop the atoms closer together"}}, {"energy_eV": 10, "distance_Å": {"r²SCAN": 1.246, "LDA": 1.206, "PBE0": 1.247, "ωB97M-V": 1.249, "Hartree–Fock": 1.344, "MP2": 1.249, "CCSD(T)": 1.252, "ZBL": 1.437, "Kr–C": 1.358, "Molière": 1.433}, "formulas'_errors_in_%_of_r²SCAN's_distance": {"ZBL": 15.3, "Kr–C": 9.0, "Molière": 15.1}, "of_the_methods_but_Hartree–Fock": {"spread_in_%_of_r²SCAN's_distance": 3.6, "against_ZBL": "all stop the atoms closer together"}}, {"energy_eV": 30, "distance_Å": {"r²SCAN": 0.99, "LDA": 0.977, "PBE0": 0.991, "ωB97M-V": 0.993, "Hartree–Fock": 1.017, "MP2": 0.991, "CCSD(T)": 0.993, "ZBL": 1.116, "Kr–C": 1.066, "Molière": 1.146}, "formulas'_errors_in_%_of_r²SCAN's_distance": {"ZBL": 12.7, "Kr–C": 7.6, "Molière": 15.8}, "of_the_methods_but_Hartree–Fock": {"spread_in_%_of_r²SCAN's_distance": 1.6, "against_ZBL": "all stop the atoms closer together"}}, {"energy_eV": 100, "distance_Å": {"r²SCAN": 0.741, "LDA": 0.736, "PBE0": 0.741, "ωB97M-V": 0.742, "Hartree–Fock": 0.749, "MP2": 0.74, "CCSD(T)": 0.741, "ZBL": 0.812, "Kr–C": 0.78, "Molière": 0.85}, "formulas'_errors_in_%_of_r²SCAN's_distance": {"ZBL": 9.7, "Kr–C": 5.4, "Molière": 14.8}, "of_the_methods_but_Hartree–Fock": {"spread_in_%_of_r²SCAN's_distance": 0.8, "against_ZBL": "all stop the atoms closer together"}}, {"energy_eV": 300, "distance_Å": {"r²SCAN": 0.534, "LDA": 0.533, "PBE0": 0.534, "ωB97M-V": 0.535, "Hartree–Fock": 0.537, "MP2": 0.533, "CCSD(T)": 0.534, "ZBL": 0.58, "Kr–C": 0.56, "Molière": 0.604}, "formulas'_errors_in_%_of_r²SCAN's_distance": {"ZBL": 8.5, "Kr–C": 4.8, "Molière": 13.0}, "of_the_methods_but_Hartree–Fock": {"spread_in_%_of_r²SCAN's_distance": 0.3, "against_ZBL": "all stop the atoms closer together"}}, {"energy_eV": 1000, "distance_Å": {"r²SCAN": 0.3502, "LDA": 0.3498, "PBE0": 0.3502, "ωB97M-V": 0.3503, "Hartree–Fock": 0.3507, "MP2": 0.3499, "CCSD(T)": 0.35, "ZBL": 0.3772, "Kr–C": 0.3654, "Molière": 0.3771}, "formulas'_errors_in_%_of_r²SCAN's_distance": {"ZBL": 7.7, "Kr–C": 4.3, "Molière": 7.7}, "of_the_methods_but_Hartree–Fock": {"spread_in_%_of_r²SCAN's_distance": 0.1, "against_ZBL": "all stop the atoms closer together"}}, {"energy_eV": 3000, "distance_Å": {"r²SCAN": 0.2198, "LDA": 0.2198, "PBE0": 0.2198, "ωB97M-V": 0.2198, "Hartree–Fock": 0.2198, "MP2": 0.2197, "CCSD(T)": 0.2197, "ZBL": 0.2371, "Kr–C": 0.2287, "Molière": 0.2267}, "formulas'_errors_in_%_of_r²SCAN's_distance": {"ZBL": 7.8, "Kr–C": 4.0, "Molière": 3.1}, "of_the_methods_but_Hartree–Fock": {"spread_in_%_of_r²SCAN's_distance": 0.1, "against_ZBL": "all stop the atoms closer together"}}]}, "momentum_transfer_cross_section": {"about": "The classical scattering integral of 1 − cos θ over the impact area, at that energy in the centre-of-mass frame, by our own quadrature. A calculated curve counts only where it's positive, so the pair's attraction is left out. The nuclear stopping is the energy that the moving atom loses to one at rest, integrated over the impact area, and so is that area times half its loss in a head-on collision. It's for the elements' mean masses, and leaves out electronic stopping.", "values": [{"energy_eV": 100, "area_Å²": {"r²SCAN": 2.08, "LDA": 2.05, "PBE0": 2.08, "ωB97M-V": 2.09, "MP2": 2.07, "CCSD(T)": 2.08, "ZBL": 2.54, "Kr–C": 2.34, "Molière": 2.76}, "formulas'_errors_in_%_of_r²SCAN's_area": {"ZBL": 22.0, "Kr–C": 12.5, "Molière": 32.7}, "nuclear_stopping": {"Li on Re": {"energy_in_the_laboratory_eV": 104, "eV_Å²": {"r²SCAN": 15.0, "ZBL": 18.3}}, "Re on Li": {"energy_in_the_laboratory_eV": 2783, "eV_Å²": {"r²SCAN": 402.0, "ZBL": 490.0}}}}, {"energy_eV": 300, "area_Å²": {"r²SCAN": 1.14, "LDA": 1.13, "PBE0": 1.14, "ωB97M-V": 1.14, "MP2": 1.13, "CCSD(T)": 1.14, "ZBL": 1.35, "Kr–C": 1.26, "Molière": 1.48}, "formulas'_errors_in_%_of_r²SCAN's_area": {"ZBL": 18.5, "Kr–C": 10.2, "Molière": 30.2}, "nuclear_stopping": {"Li on Re": {"energy_in_the_laboratory_eV": 311, "eV_Å²": {"r²SCAN": 24.6, "ZBL": 29.1}}, "Re on Li": {"energy_in_the_laboratory_eV": 8349, "eV_Å²": {"r²SCAN": 659.0, "ZBL": 781.0}}}}, {"energy_eV": 1000, "area_Å²": {"r²SCAN": 0.52, "LDA": 0.519, "PBE0": 0.52, "ωB97M-V": 0.52, "MP2": 0.518, "CCSD(T)": 0.519, "ZBL": 0.604, "Kr–C": 0.566, "Molière": 0.631}, "formulas'_errors_in_%_of_r²SCAN's_area": {"ZBL": 16.2, "Kr–C": 9.0, "Molière": 21.4}, "nuclear_stopping": {"Li on Re": {"energy_in_the_laboratory_eV": 1037, "eV_Å²": {"r²SCAN": 37.4, "ZBL": 43.4}}, "Re on Li": {"energy_in_the_laboratory_eV": 27831, "eV_Å²": {"r²SCAN": 1000.0, "ZBL": 1160.0}}}}, {"energy_eV": 3000, "area_Å²": {"r²SCAN": 0.22, "LDA": 0.22, "PBE0": 0.22, "ωB97M-V": 0.22, "MP2": 0.22, "CCSD(T)": 0.22, "ZBL": 0.257, "Kr–C": 0.24, "Molière": 0.246}, "formulas'_errors_in_%_of_r²SCAN's_area": {"ZBL": 16.5, "Kr–C": 9.0, "Molière": 11.7}, "nuclear_stopping": {"Li on Re": {"energy_in_the_laboratory_eV": 3112, "eV_Å²": {"r²SCAN": 47.5, "ZBL": 55.3}}, "Re on Li": {"energy_in_the_laboratory_eV": 83493, "eV_Å²": {"r²SCAN": 1270.0, "ZBL": 1480.0}}}}]}, "electronic_states": {"about": "In r²SCAN. The screening is the energy as a share of the bare nuclei's repulsion. The spin is the excess of electrons with one spin over those with the other, or 2S. Where S² is well over S(S + 1), the determinant mixes several spin states, and its spin needn't be the true ground state's. Other methods' spins are given where their lowest configuration's differs. A dipole is positive if the second atom's end is. The next configuration's energy is over the lowest's, and is given only where one that was run lies within 1 eV. It has to differ in its numbers of σ, π, δ or φ electrons, or of doubly filled orbitals.", "values": [{"distance_Å": 0.125, "screening": 0.362, "electrons": "27 σ, 32 π, 15 δ, 4 φ", "spin": 2, "S²": 2.0, "highest_filled_level_eV": -5.69, "dipole_D": 0.07, "starts_tried": 19}, {"distance_Å": 0.15, "screening": 0.31, "electrons": "27 σ, 32 π, 15 δ, 4 φ", "spin": 2, "S²": 2.0, "highest_filled_level_eV": -5.49, "dipole_D": 0.09, "next_configuration_eV": 0.94, "starts_tried": 17}, {"distance_Å": 0.2, "screening": 0.228, "electrons": "27 σ, 32 π, 15 δ, 4 φ", "spin": 2, "S²": 2.0, "highest_filled_level_eV": -5.19, "dipole_D": 0.16, "next_configuration_eV": 0.6, "starts_tried": 17}, {"distance_Å": 0.25, "screening": 0.173, "electrons": "27 σ, 32 π, 15 δ, 4 φ", "spin": 2, "S²": 2.0, "highest_filled_level_eV": -4.97, "dipole_D": 0.22, "next_configuration_eV": 0.27, "starts_tried": 17}, {"distance_Å": 0.3, "screening": 0.136, "electrons": "28 σ, 32 π, 14 δ, 4 φ", "spin": 0, "S²": 1.0, "highest_filled_level_eV": -6.2, "dipole_D": 0.66, "spin_in_other_methods": {"LDA": 2, "PBE0": 2, "ωB97M-V": 2, "Hartree–Fock": 2, "MP2": 2, "CCSD(T)": 2}, "next_configuration_eV": 0.18, "starts_tried": 15}, {"distance_Å": 0.35, "screening": 0.108, "electrons": "28 σ, 32 π, 14 δ, 4 φ", "spin": 0, "S²": 1.0, "highest_filled_level_eV": -6.29, "dipole_D": 0.85, "spin_in_other_methods": {"LDA": 2, "PBE0": 2, "ωB97M-V": 2, "Hartree–Fock": 2, "MP2": 2, "CCSD(T)": 2}, "next_configuration_eV": 0.73, "starts_tried": 16}, {"distance_Å": 0.4, "screening": 0.0869, "electrons": "28 σ, 32 π, 14 δ, 4 φ", "spin": 0, "S²": 1.0, "highest_filled_level_eV": -6.37, "dipole_D": 1.03, "spin_in_other_methods": {"LDA": 2, "PBE0": 2, "ωB97M-V": 2, "Hartree–Fock": 2, "MP2": 2, "CCSD(T)": 2}, "next_configuration_eV": 0.99, "starts_tried": 16}, {"distance_Å": 0.45, "screening": 0.0701, "electrons": "28 σ, 32 π, 14 δ, 4 φ", "spin": 0, "S²": 1.0, "highest_filled_level_eV": -6.43, "dipole_D": 1.2, "spin_in_other_methods": {"LDA": 2, "PBE0": 2, "ωB97M-V": 2, "Hartree–Fock": 2, "MP2": 2, "CCSD(T)": 2}, "next_configuration_eV": 0.96, "starts_tried": 12}, {"distance_Å": 0.5, "screening": 0.0568, "electrons": "28 σ, 32 π, 14 δ, 4 φ", "spin": 2, "S²": 2.01, "highest_filled_level_eV": -5.98, "dipole_D": 1.43, "next_configuration_eV": 0.88, "starts_tried": 13}, {"distance_Å": 0.6, "screening": 0.0383, "electrons": "28 σ, 32 π, 14 δ, 4 φ", "spin": 2, "S²": 2.02, "highest_filled_level_eV": -5.45, "dipole_D": 1.79, "next_configuration_eV": 0.85, "starts_tried": 13}, {"distance_Å": 0.7, "screening": 0.0265, "electrons": "28 σ, 32 π, 14 δ, 4 φ", "spin": 0, "S²": 1.0, "highest_filled_level_eV": -5.24, "dipole_D": 1.89, "spin_in_other_methods": {"LDA": 2, "PBE0": 2, "ωB97M-V": 2, "Hartree–Fock": 2, "MP2": 2, "CCSD(T)": 2}, "next_configuration_eV": 0.91, "starts_tried": 16}, {"distance_Å": 0.8, "screening": 0.0184, "electrons": "28 σ, 32 π, 14 δ, 4 φ", "spin": 0, "S²": 1.0, "highest_filled_level_eV": -5.13, "dipole_D": 1.86, "spin_in_other_methods": {"LDA": 2, "PBE0": 2, "ωB97M-V": 2, "Hartree–Fock": 2, "MP2": 2, "CCSD(T)": 2}, "next_configuration_eV": 0.91, "starts_tried": 16}, {"distance_Å": 0.9, "screening": 0.0128, "electrons": "28 σ, 32 π, 14 δ, 4 φ", "spin": 0, "S²": 1.0, "highest_filled_level_eV": -5.1, "dipole_D": 1.64, "spin_in_other_methods": {"LDA": 2, "PBE0": 2, "ωB97M-V": 2, "Hartree–Fock": 2, "MP2": 2, "CCSD(T)": 2}, "next_configuration_eV": 0.93, "starts_tried": 17}, {"distance_Å": 1.0, "screening": 0.00885, "electrons": "28 σ, 32 π, 14 δ, 4 φ", "spin": 0, "S²": 1.0, "highest_filled_level_eV": -5.09, "dipole_D": 1.31, "spin_in_other_methods": {"LDA": 2, "PBE0": 2, "ωB97M-V": 2, "Hartree–Fock": 2, "MP2": 2, "CCSD(T)": 2}, "next_configuration_eV": 0.94, "starts_tried": 17}, {"distance_Å": 1.1, "screening": 0.0062, "electrons": "28 σ, 32 π, 14 δ, 4 φ", "spin": 2, "S²": 2.04, "highest_filled_level_eV": -5.01, "dipole_D": 1.0, "next_configuration_eV": 0.86, "starts_tried": 18}, {"distance_Å": 1.2, "screening": 0.00443, "electrons": "28 σ, 32 π, 14 δ, 4 φ", "spin": 2, "S²": 2.07, "highest_filled_level_eV": -4.87, "dipole_D": 0.34, "next_configuration_eV": 0.89, "starts_tried": 18}, {"distance_Å": 1.3, "screening": 0.00328, "electrons": "28 σ, 32 π, 14 δ, 4 φ", "spin": 2, "S²": 2.16, "highest_filled_level_eV": -4.79, "dipole_D": -0.56, "next_configuration_eV": 0.76, "starts_tried": 15}, {"distance_Å": 1.4, "screening": 0.00251, "electrons": "28 σ, 32 π, 14 δ, 4 φ", "spin": 2, "S²": 2.35, "highest_filled_level_eV": -4.77, "dipole_D": -1.6, "spin_in_other_methods": {"Hartree–Fock": 4}, "next_configuration_eV": 0.35, "starts_tried": 20}, {"distance_Å": 1.5, "screening": 0.00198, "electrons": "28 σ, 32 π, 14 δ, 4 φ", "spin": 2, "S²": 2.54, "highest_filled_level_eV": -4.77, "dipole_D": -2.33, "spin_in_other_methods": {"PBE0": 4, "Hartree–Fock": 4}, "next_configuration_eV": 0.09, "starts_tried": 22}, {"distance_Å": 1.6, "screening": 0.00142, "electrons": "29 σ, 31 π, 14 δ, 4 φ", "spin": 4, "S²": 6.07, "highest_filled_level_eV": -4.53, "dipole_D": -2.45, "next_configuration_eV": 0.29, "starts_tried": 21}, {"distance_Å": 1.8, "screening": 0.000521, "electrons": "29 σ, 31 π, 14 δ, 4 φ", "spin": 4, "S²": 6.07, "highest_filled_level_eV": -3.92, "dipole_D": -2.89, "next_configuration_eV": 0.72, "starts_tried": 16}, {"distance_Å": 2.0, "screening": -7.3e-05, "electrons": "29 σ, 31 π, 14 δ, 4 φ", "spin": 4, "S²": 6.09, "highest_filled_level_eV": -3.4, "dipole_D": -3.15, "next_configuration_eV": 0.45, "starts_tried": 17}, {"distance_Å": 2.2, "screening": -0.000425, "electrons": "29 σ, 31 π, 14 δ, 4 φ", "spin": 4, "S²": 6.14, "highest_filled_level_eV": -3.03, "dipole_D": -3.39, "spin_in_other_methods": {"Hartree–Fock": 6}, "next_configuration_eV": 0.3, "starts_tried": 22}]}, "convergence_with_the_basis": [{"distance_Å": 0.2, "r²SCAN_eV": {"double_zeta": 3706.2, "triple_zeta": 3692.6, "quadruple_zeta": 3689.1}, "triple_over_quadruple_in_%": 0.1}, {"distance_Å": 0.5, "r²SCAN_eV": {"double_zeta": 370.5, "triple_zeta": 368.3, "quadruple_zeta": 368.0}, "triple_over_quadruple_in_%": 0.1}, {"distance_Å": 1.0, "r²SCAN_eV": {"double_zeta": 29.11, "triple_zeta": 28.69, "quadruple_zeta": 28.59}, "triple_over_quadruple_in_%": 0.3}, {"distance_Å": 1.6, "r²SCAN_eV": {"double_zeta": 2.983, "triple_zeta": 2.872, "quadruple_zeta": 2.851}, "triple_over_quadruple_in_%": 0.7}], "against_VASP": {"about": "How close VASP's PAW files can come. These are other runs than those above: r²SCAN without spin and with Fermi smearing of 0.3 eV, for the pair and its atoms, so that both codes treat spin and occupations alike. The values are free energies. VASP had its PBE-made files, a cubic box of 11 Å and the stated cutoff. Its error is against PySCF with all electrons, and includes those of its frozen cores, its overlapping spheres, its cutoff and its box, and that of PySCF's basis. The box's reached 3.5% in tests with Cs, at 3 eV. VASP's error is given as a percentage only where the all-electron repulsion is over 3 eV. A null is a run that didn't converge or finish, as VASP's may not where its spheres overlap far.", "values": [{"distance_Å": 0.7, "all_electrons_eV": 120.1, "VASP_eV": {"Li and Re at 400 eV": 25.65, "Li_sv and Re_pv at 500 eV": 70.46, "Li_AE_GW and Re_sv_GW at 900 eV": 136.2}, "error_in_%": {"Li and Re at 400 eV": -78.6, "Li_sv and Re_pv at 500 eV": -41.3, "Li_AE_GW and Re_sv_GW at 900 eV": 13.4}}, {"distance_Å": 0.8, "all_electrons_eV": 72.27, "VASP_eV": {"Li and Re at 400 eV": 15.46, "Li_sv and Re_pv at 500 eV": 27.55, "Li_AE_GW and Re_sv_GW at 900 eV": 79.99}, "error_in_%": {"Li and Re at 400 eV": -78.6, "Li_sv and Re_pv at 500 eV": -61.9, "Li_AE_GW and Re_sv_GW at 900 eV": 10.7}}, {"distance_Å": 0.9, "all_electrons_eV": 43.65, "VASP_eV": {"Li and Re at 400 eV": 9.803, "Li_sv and Re_pv at 500 eV": 21.22, "Li_AE_GW and Re_sv_GW at 900 eV": 46.54}, "error_in_%": {"Li and Re at 400 eV": -77.5, "Li_sv and Re_pv at 500 eV": -51.4, "Li_AE_GW and Re_sv_GW at 900 eV": 6.6}}, {"distance_Å": 1.0, "all_electrons_eV": 26.27, "VASP_eV": {"Li and Re at 400 eV": 6.727, "Li_sv and Re_pv at 500 eV": 16.56, "Li_AE_GW and Re_sv_GW at 900 eV": 27.05}, "error_in_%": {"Li and Re at 400 eV": -74.4, "Li_sv and Re_pv at 500 eV": -37.0, "Li_AE_GW and Re_sv_GW at 900 eV": 3.0}}, {"distance_Å": 1.1, "all_electrons_eV": 15.77, "VASP_eV": {"Li and Re at 400 eV": 4.935, "Li_sv and Re_pv at 500 eV": 12.08, "Li_AE_GW and Re_sv_GW at 900 eV": 15.92}, "error_in_%": {"Li and Re at 400 eV": -68.7, "Li_sv and Re_pv at 500 eV": -23.4, "Li_AE_GW and Re_sv_GW at 900 eV": 0.9}}, {"distance_Å": 1.2, "all_electrons_eV": 9.485, "VASP_eV": {"Li and Re at 400 eV": 3.715, "Li_sv and Re_pv at 500 eV": 9.188, "Li_AE_GW and Re_sv_GW at 900 eV": 9.57}, "error_in_%": {"Li and Re at 400 eV": -60.8, "Li_sv and Re_pv at 500 eV": -3.1, "Li_AE_GW and Re_sv_GW at 900 eV": 0.9}}, {"distance_Å": 1.3, "all_electrons_eV": 5.731, "VASP_eV": {"Li and Re at 400 eV": 2.759, "Li_sv and Re_pv at 500 eV": 6.196, "Li_AE_GW and Re_sv_GW at 900 eV": 5.853}, "error_in_%": {"Li and Re at 400 eV": -51.9, "Li_sv and Re_pv at 500 eV": 8.1, "Li_AE_GW and Re_sv_GW at 900 eV": 2.1}}, {"distance_Å": 1.4, "all_electrons_eV": 3.451, "VASP_eV": {"Li and Re at 400 eV": 1.951, "Li_sv and Re_pv at 500 eV": 3.832, "Li_AE_GW and Re_sv_GW at 900 eV": 3.569}, "error_in_%": {"Li and Re at 400 eV": -43.5, "Li_sv and Re_pv at 500 eV": 11.1, "Li_AE_GW and Re_sv_GW at 900 eV": 3.4}}, {"distance_Å": 1.5, "all_electrons_eV": 1.976, "VASP_eV": {"Li and Re at 400 eV": 1.227, "Li_sv and Re_pv at 500 eV": 2.196, "Li_AE_GW and Re_sv_GW at 900 eV": 2.058}}, {"distance_Å": 1.6, "all_electrons_eV": 0.917, "VASP_eV": {"Li and Re at 400 eV": 0.54, "Li_sv and Re_pv at 500 eV": 1.042, "Li_AE_GW and Re_sv_GW at 900 eV": 0.965}}, {"distance_Å": 1.8, "all_electrons_eV": -0.569, "VASP_eV": {"Li and Re at 400 eV": -0.673, "Li_sv and Re_pv at 500 eV": -0.541, "Li_AE_GW and Re_sv_GW at 900 eV": -0.556}}]}, "notes_on_the_results": {"doubts": ["At 2.2 Å a coupled-cluster amplitude is over 0.25, so one determinant describes the pair poorly, and MP2 and CCSD(T) are less sure there."]}, "run_times": ["a free atom's levels in PySCF, in r²SCAN and then Hartree–Fock, to choose its frozen core, 2 runs (1 atoms): 3 to 19 s each on 16 vCPUs (AMD EPYC).", "all-electron runs of a free atom in PySCF: a search of its configurations in r²SCAN, and then LDA, PBE0, ωB97M-V, Hartree–Fock, MP2 and CCSD(T), 2 runs (1 atoms): 7 to 132 s each on 16 vCPUs (AMD EPYC).", "all-electron runs of the pair at each distance in PySCF: a search of its configurations in r²SCAN, and then LDA, PBE0, ωB97M-V, Hartree–Fock, MP2 and CCSD(T) (2 atoms): 2,974 s on 32 vCPUs (AMD EPYC).", "a search of the pair's configurations, in all-electron Hartree–Fock in PySCF (2 atoms): 2,292 s on 16 vCPUs (AMD EPYC).", "all-electron runs of a free atom in PySCF, from each high-spin filling of its s and d orbitals: r²SCAN, LDA, PBE0, ωB97M-V, Hartree–Fock, MP2 and CCSD(T) (1 atoms): 314 s on 16 vCPUs (Intel Xeon).", "all-electron r²SCAN single points without spin in PySCF, of the pair and its atoms (2 atoms): 73 s on 16 vCPUs (AMD EPYC)."]}